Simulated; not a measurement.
{"formula": "Y2Bi2O7", "space_group": "Cm", "property": "elastic stiffness", "method": {"name": "r²SCAN, from the stresses under small strains with the atoms relaxed, at 0 K", "program": "dft", "known_error": "In our tests of r²SCAN on semiconductors and insulators without moments, the bulk modulus was typically 6% from the measured one (167 crystals), and the shear modulus 4%, mostly too high (57)."}, "notes": ["The values leave out spin–orbit coupling.", "The remaining notes are on the crystal's structure and ground state.", "The gap in r²SCAN is typically 20 to 30% too narrow, by our tests."], "caution": "Some of these results are doubtful; see the notes after them.", "values": {"bulk_modulus_GPa": null, "shear_modulus_GPa": null, "young_modulus_GPa": null, "poisson_ratio": null, "elastically_stable": null, "elastic_constants_GPa": null, "density_g_per_cm3": 7.4}, "structure": {"cell": {"a": 7.387, "b": 8.129, "c": 5.318, "beta": 96.14}, "sites": [["Y", "4b", 0, 0.2359, 0], ["Bi", "2a", 0.2248, 0, 0.5027], ["Bi", "2a", 0.7373, 0, 0.5279], ["O", "2a", 0.0187, 0, 0.7469], ["O", "2a", 0.4362, 0, 0.7855], ["O", "2a", 0.9793, 0, 0.25], ["O", "4b", 0.2319, 0.2996, 0.7819], ["O", "4b", 0.2924, 0.1912, 0.278]], "relaxed_in": "r²SCAN", "starting_structure": "a calculated one from the Alexandria database"}, "ground_state": {"method": "r²SCAN", "program": "dft", "energy_above_hull_meV_per_atom": 79, "magnetic_order": "none"}, "notes_on_the_results": {"notes": ["A strain of about 1% moves atoms by up to 0.24 Å, too far for the stresses to be taken as linear in it, so there are no reliable elastic constants. The crystal is very soft along that motion, or unstable. Atoms of the site O4, counting that element's sites in the structure's order, move furthest, one of them roughly along [01−1], under the strain ε₂ = −1%, ε₄ = +1.5% (x along a and y in the plane of a and b).", "A linear fit to the stresses all the same gives, in GPa, C₁₁ = 203, C₁₂ = 78.2, C₁₃ = 44.3, C₂₂ = 102, C₂₃ = 23.2, C₃₃ = 158, C₄₄ = −76.1, C₅₅ = 41.3, C₆₆ = 66.1, C₁₅ = −29.9, C₂₅ = −21.1, C₃₅ = −29.1, C₄₆ = −8.6 (atoms relaxed under strains of about 1%, x along a and y in the plane of a and b). By those the crystal would be mechanically unstable, but such a fit can't show that it is. These numbers may be far off, and don't count as results."]}, "run_times": {"this_property": ["r²SCAN relaxation in a fixed cell for the elastic constants, 8 runs (11 atoms, 120 k-points): from 11 s (7 steps) to 35 s (9 steps) on 16 vCPUs (AMD EPYC), summing to 3.3 min."]}}